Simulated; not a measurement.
{"formula": "AuInI4", "space_group": "I-4", "property": "Mössbauer parameters", "of": {"nucleus": "197Au"}, "method": {"name": "r²SCAN+rVV10", "program": "dft", "known_error": "Those of linear gold(I) were 11 to 38% too small, and those of square-planar gold(III) up to 1.9 mm/s off, most of all where the measured one is near zero."}, "notes": ["Spin–orbit coupling is left out, which can move the gradients at and beside Au, In and I. In our tests it moved some heavy elements' by next to nothing, and Bi's in Bi₂Se₃ by over half.", "The line was fitted to shifts from −1.47 to +2.45 mm/s, so one outside that range may be further off.", "The remaining notes are on the crystal's structure and ground state.", "In our tests on compounds of Rh, Ir, Pd, Pt or Au with oxygen or a halogen, the gap in r²SCAN+rVV10 was typically 30 to 50% narrower than HSE06's, which may itself be too wide.", "With spin–orbit coupling a gap in r²SCAN+rVV10 is usually too narrow, so it needn't be nearer the real one than the gap without."], "structure": {"cell": {"a": 6.203, "c": 12.136}, "sites": [["Au", "2a", 0, 0, 0], ["In", "2c", 0, 0.5, 0.25], ["I", "8g", 0.2762, 0.2574, 0.1236]], "relaxed_in": "r²SCAN+rVV10", "starting_structure": "a calculated one, made by putting other elements into a structure from the Materials Project or the Crystallography Open Database and relaxing it with the learned potential PET-OMat"}, "values": {"sites": {"Au": {"isomer_shift_mm_per_s": null, "quadrupole_splitting_mm_per_s": 0.05, "Vzz_1e21_V_per_m2": 0.48, "asymmetry": 0, "Vzz_axis": "along c"}}}, "ground_state": {"method": "r²SCAN+rVV10", "program": "dft", "energy_above_hull_meV_per_atom": 55, "magnetic_order": "none"}, "notes_on_the_results": {"notes": ["The parameters are for atoms at rest. Velocities are for the γ ray of 77.3 keV. The splitting has the sign of eQVzz, for the ground level's tabulated quadrupole moment Q of +547 mb (Stone, IAEA, INDC(NDS)-0833, 2021).", "At Au the isomer shift comes out as −3.33 mm/s.", "By Löwdin's projections in the DFT code, Au's d orbitals hold 9.89 electrons, and dxy + dx²−y² − (dxz + dyz)/2 − dz² is −0.01, with z along the axis of Vzz. These counts move charge from anions to cations, so they compare only between sites with like neighbours, and to about 0.03 electron. A positive imbalance makes Vzz more positive, but uneven p orbitals, which aren't counted, often outweigh it.", "The isomer shift is against a source in Pt, from the density at the nucleus by a straight line that is fitted to the measured shifts of 12 sites. It misses those by nearly a fifth of their range, so the shift isn't given as a value."]}, "run_times": {"this_property": ["r²SCAN+rVV10 single point with electric field gradients (6 atoms, 200 k-points): 22 s on 4 vCPUs (Intel Xeon).", "r²SCAN+rVV10 single point (6 atoms, 200 k-points): 55 s on 4 vCPUs (Intel Xeon).", "Together these used 5.1 vCPU-minutes."]}}